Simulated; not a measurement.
{"formula": "Sr2Al7Si", "space_group": "P-4m2", "property": "orbital make-up of the electronic states", "method": {"name": "r²SCAN, with Löwdin's projections of the states", "program": "our DFT code", "known_error": "In our tests on 61 crystals, our DFT code and VASP agreed within 0.05 eV on a centre and 1 point on a share nine times in ten, but another choice of orbitals often changes a share by 10 to 60% of itself, and typically moves a centre by 0.1 eV, or by 0.3 for an early metal's d and 0.7 for a metal's p."}, "notes": ["Our DFT code projects the states on free atoms' orbitals, made orthogonal by Löwdin's method, and our own script averages over energy, so counts and shares are approximate.", "A shell's centre is the mean energy of the middle 80% of its filled states, over all its element's atoms, and its marks are the means around their 10% and 90% points. Its count includes its share of the bonds, so a formally empty shell has one too.", "Energies are from the Fermi level, and states are counted down to −17 eV. A shell may have gaps between its marks, so its centre is a mean and needn't be a level. Weight in a distant band can pull a mark far out, and the centre too.", "Densities of states are of both spins, and are converged to about 5%, except beside narrow peaks and in dips. Those at the Fermi level are averaged over about 0.1 eV, so beside a steep edge they take in its tail.", "The rest of the states lies in shells that aren't named, such as most elements' outer s, or in no orbital, as between the atoms. Most metals' empty p shells aren't projected on, so their neighbours' counts and shares take in part of that weight.", "The empty d shell of Sr is projected on for the shares, and not for the counts.", "The d shell of Sr is wide enough to take in part of the neighbours' states, so its weight at the Fermi level can be too high."], "structure": {"cell": {"a": 4.498, "c": 10.876}, "sites": [["Sr", "2g", 0, 0.5, 0.2554], ["Al", "1a", 0, 0, 0], ["Al", "1b", 0.5, 0.5, 0], ["Al", "1c", 0.5, 0.5, 0.5], ["Al", "2g", 0, 0.5, 0.6243], ["Al", "2g", 0, 0.5, 0.8651], ["Si", "1d", 0, 0, 0.5]], "relaxed_in": "r²SCAN", "starting_structure": "a calculated one from the Alexandria database"}, "values": {"filled_shells": {"Al 3p": {"electrons_per_atom": 2.4, "centre_eV": -3.27, "lower_mark_eV": -7.4, "upper_mark_eV": -0.9}, "Si 3p": {"electrons_per_atom": 2.9, "centre_eV": -3.61, "lower_mark_eV": -7.1, "upper_mark_eV": -1.2}}, "states_at_the_fermi_level_per_eV_per_atom": 0.24, "mean_states_per_eV_per_atom_in_ranges_from_the_fermi_level": {"−1.5 to 0 eV": 0.31, "−0.3 to 0 eV": 0.24, "0 to 0.3 eV": 0.24, "0 to 1.5 eV": 0.45}, "shares_at_the_fermi_level_percent": {"Al 3p": 55, "Sr 4d": 15, "Si 3p": 9, "the rest": 22}, "states_at_the_fermi_level_per_eV_per_atom_of_its_element": {"Sr 4d": 0.17, "Al 3p": 0.18, "Si 3p": 0.21}}, "ground_state": {"method": "r²SCAN", "program": "our DFT code", "energy_above_hull_meV_per_atom": 58, "magnetic_order": "none"}, "notes_on_the_results": {"notes": ["Within 1.5 eV of the Fermi level the density of states, per eV and atom and averaged over about 0.1 eV, is highest (0.66) at +0.80 eV. Within 1.5 eV of the Fermi level it is lowest (0.19) at +0.05 eV."]}, "run_times": {"this_property": ["Our DFT code, r²SCAN single point with density of states, 2 runs (10 atoms, 256 k-points, 1,350-point k-mesh for the density of states): 17 to 20 s each on 16 vCPUs (AMD EPYC).", "Of these, the runs added for the analysis of the shells (methods run: r²SCAN) used 4.5 vCPU-minutes.", "Of these, the runs added for the analysis of the Fermi level (methods run: r²SCAN) used 5.3 vCPU-minutes.", "A calculation may also rest on runs that weren't added for it."]}}